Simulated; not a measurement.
{"property": "migration barrier of a dopant or an impurity", "host": "SrTiO3", "host_structure": "tetragonal", "guest": "Na", "defect": "interstitial Na", "charge": 1, "unpaired_electrons": 0, "choice_of_charge": "Only this charge was tried. It needn't be the stable one at a given Fermi level.", "definition": "The highest point of the lowest path that was found on which the guest can travel without end in at least one direction, counted from the defect's lowest form (a form is a relaxed local minimum), at a fixed charge and spin. As for diffusion in equilibrium, the path needn't pass through that form, though a guest that starts there has to get out of it first. The guest may take a host atom's site while that atom stays beside it (within 3.3 Å for the lowest form, unless the path has a lower one, and about 4.7 Å on the way, or 0.3 Å more in the larger cell). It leaves out the energy to form the defect, and any trapping at others.", "method": "Plane-wave PAW DFT in our DFT code, on the host's r²SCAN lattice, with the supercell fixed and all atoms free. Forms were relaxed from many starts and joined by climbing-image elastic bands, in r²SCAN at 420 eV, in 80 sites with one mean-value k-point. The search then went on from its low forms and hops in 270 sites with one mean-value k-point. In all it took 70 relaxations and 53 bands in r²SCAN. r²SCAN's barrier is from single points on the deciding structures, at 520 eV with 2×2×2 k-points. HSE06's adds to each of those the change from r²SCAN to HSE06 in the 80-site cell, where both relaxed the forms and the bands. HSE06 had no search of its own. The barrier has no spin polarisation. Single points at 420 eV, with the searches' k-points, then tested the lowest form and the highest saddle against r²SCAN's triplet and, if that lay under 2.5 eV above, against a start with opposite spins. Warnings about magnetism can come from those. A charged cell has a uniform background, and no correction, which would nearly cancel in a barrier. There is no zero-point, thermal, spin–orbit or added dispersion term.", "known_errors": "Against measured barriers of interstitials, r²SCAN missed 13 in covalent semiconductors, mostly silicon, by 0.11 eV on average (at worst 0.75 too low); 5 of H, Li and He in TiO₂, SnO₂ and In₂O₃ by 0.42 eV on average (at worst 1.15 too low); and 10 loosely measured ones, most in nitrides, by 0.43 eV on average (at worst 1.15 too low). HSE06 did about as well. None was of a halogen or in HfO₂, ZrO₂ or Al₂O₃, and a measured barrier can include trapping or be along a harder direction. The search can miss a lower form or path. A second one, with other random starts and twice the effort, moved 3 of 97 barriers by over 0.1 eV. VASP, on the same structures, came within 0.02 eV of 18 r²SCAN barriers of closed-shell defects in hosts with a gap, on average, and 0.11 at worst.", "migration_barrier_eV": {"r2SCAN": 0.93, "HSE06": 0.92}, "r2SCAN_barrier_is_for_travel": "in all three dimensions, to within about 0.05 eV", "directions": {"about": "These are r²SCAN's as relaxed, and those by extent count from form A. Directions and planes are in the conventional cell, and stand for their equivalents, which together may span more dimensions than one path does. All but the lowest had a lighter search, and so are upper bounds.", "r2SCAN_barriers_by_extent_of_travel_eV": {"within the (1 1 0) plane": 0.93, "in all three dimensions": 0.95}}, "path": {"about": "Structures and energies here are r²SCAN's as relaxed, before the final single points, and energies count from form A. A letter stands for all of a form's copies by symmetry, and a hop may be taken either way. Up to five of the lowest forms are listed, with those on the path. Other atoms than those named may lie well off their sites.", "forms": {"A": {"r2SCAN_energy_eV": 0.0, "is": "Na between the sites. Nearest to the guest are 4 O at 2.10 to 2.12 Å, 1 Sr at 2.34 Å and 1 Sr at 2.62 Å."}, "B": {"r2SCAN_energy_eV": 0.05, "is": "Na between the sites. Nearest to the guest are 4 O at 2.09 to 2.13 Å, 1 Sr at 2.34 Å and 1 Sr at 2.60 Å."}}, "hops": [{"hop": 1, "between": ["A", "B"], "largest_moves": "Na by 2.9 Å", "r2SCAN_energies_along_it_eV": [0.0, 0.06, 0.11, 0.36, 0.93, 0.62, 0.13, 0.09, 0.05], "is_the_highest": true}, {"hop": 2, "between": ["B", "B"], "largest_moves": "Na by 0.7 Å", "r2SCAN_energies_along_it_eV": [0.07, 0.09, 0.11, 0.09, 0.05]}], "a_sequence_of_hops_that_repeats": [1, 2, 1], "at_the_highest_saddle": "Nearest to the guest are 1 O at 1.94 Å, 4 O at 2.22 to 2.24 Å and 1 Sr at 2.22 Å.", "in_HSE06": "Its value is from another path than this one, which comes close in r²SCAN."}, "r2SCAN_as_relaxed_by_sites_in_the_supercell_eV": {"80": 1.04, "270": 0.93, "80, for the larger cell's form and saddle": 1.08}, "structures": {"about": "The cells are the host's r²SCAN ones. The atoms are those within 4.5 Å of the guest, in Å from it, as r²SCAN relaxed them. The saddle needn't lie beside the lowest form.", "space_group": "I4/mcm (140)", "conventional_cell_ang": [[5.518, 0.0, 0.0], [0.0, 5.518, 0.0], [0.0, 0.0, 7.827]], "supercell_ang": [[-16.554, 0.0, 0.0], [0.0, 16.554, 0.0], [8.277, -8.277, -11.741]], "lowest_form": ["Na 0.00 0.00 0.00", "O 1.41 1.41 0.65", "O -1.46 1.40 0.63", "O 1.40 -1.46 0.63", "O -1.44 -1.45 0.59", "Sr -0.02 -0.02 -2.34", "Sr -0.01 -0.01 2.62", "Ti 2.78 0.00 0.35", "Ti 0.00 -2.78 0.35", "Ti 0.00 2.79 0.35", "Ti -2.79 0.00 0.35", "O -0.01 2.46 -1.52", "O 2.46 -0.02 -1.52", "O -2.54 -0.01 -1.53", "O 0.00 -2.55 -1.53", "O -0.04 2.92 2.40", "O 2.92 -0.04 2.40", "O -2.94 -0.05 2.40", "O -0.05 -2.94 2.40", "Sr 2.72 2.72 -1.60", "Sr 2.72 -2.74 -1.60", "Sr -2.74 2.72 -1.60", "Sr -2.74 -2.74 -1.60", "O 1.38 1.37 -3.72", "O -1.43 1.37 -3.72", "O -1.43 -1.44 -3.69", "O 1.37 -1.43 -3.72", "O 1.34 4.12 0.29", "O 4.13 1.33 0.29", "O -1.39 4.12 0.28", "O 4.12 -1.39 0.28", "O -4.18 1.33 0.32", "O 1.34 -4.18 0.32", "O -4.16 -1.40 0.29", "O -1.39 -4.17 0.29"], "highest_saddle": ["Na 0.00 0.00 0.00", "O -0.92 1.01 1.38", "O -1.89 -0.55 -1.02", "Sr 1.09 -1.16 -1.55", "O -0.60 -1.93 0.94", "O 1.94 0.60 0.93", "O 0.52 1.93 -1.02", "Ti 0.62 2.21 1.12", "Ti -2.25 -0.73 1.07", "O 2.13 -2.15 0.71", "Sr 0.65 -0.70 2.99", "Sr -2.15 2.08 -0.98", "O -0.66 0.65 -3.17", "Ti 3.35 -0.71 0.95", "Ti 0.67 1.97 -2.89", "Ti 0.64 -3.43 0.96", "Ti -2.05 -0.74 -2.89", "O 2.06 0.61 -3.03", "O -3.59 0.57 0.89", "O 3.52 -0.67 -1.11", "O -0.63 -2.09 -3.07", "O 0.64 -3.55 -1.12", "O -2.26 -0.85 2.90", "O -0.55 3.64 0.95", "O 0.89 2.28 2.93", "O 2.15 3.37 0.75", "Sr 3.41 1.99 -1.00", "O -3.38 -2.15 0.76", "Sr -2.06 -3.49 -1.01", "Sr -2.19 2.12 3.03", "O 2.25 -2.26 -3.11", "O 3.34 -0.80 2.84", "O 0.79 -3.38 2.85"]}, "warnings_in_any_run_including_those_set_aside": {"cutoff_below_recommended": "The cutoff of 420 eV is below the recommended 500 eV.", "neb_end_point": "The last end point has a residual force of 0.0856 eV/Å, so the barrier from this end point is underestimated.", "lost_moment": "An atom or the cell lost its initial magnetic moment."}, "run_times": ["a first look at one charge, with several r²SCAN relaxations side by side, in our DFT code (81 atoms): 138 s on 16 vCPUs (AMD EPYC).", "a stretch of the search, which is many r²SCAN relaxations and elastic bands, in our DFT code, 3 runs (81 to 271 atoms): 1,509 to 6,631 s each on 16 vCPUs (AMD EPYC).", "r²SCAN single point, in our DFT code, 2 runs (81 atoms): 19 to 41 s each on 16 vCPUs (AMD EPYC).", "r²SCAN single point, at the higher cutoff and on the finer mesh, in our DFT code, 5 runs (271 atoms): 347 to 401 s each on 16 vCPUs (AMD EPYC).", "relaxations in r²SCAN and then in HSE06, in our DFT code, 2 runs (81 atoms): 82 to 90 s each on 16 vCPUs (AMD EPYC).", "elastic bands in r²SCAN and then in HSE06, with their ends' relaxations, in our DFT code, 3 runs (81 atoms): 495 to 608 s each on 16 vCPUs (AMD EPYC).", "HSE06 single point, in our DFT code (81 atoms): 51 s on 16 vCPUs (AMD EPYC).", "r²SCAN single points that test a closed shell against spin-polarised states, in our DFT code, 3 runs (81 to 271 atoms): 46 to 484 s each on 16 vCPUs (AMD EPYC)."]}